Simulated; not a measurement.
{"formula": "ThOSe", "space_group": "P4/nmm", "property": "point defect", "of": {"defect": "N on O's site"}, "method": {"name": "r²SCAN supercell at one k-point, searched from several starting structures in PBEsol, relaxed in VASP, given its energies by single points in our DFT code, corrected for its size, and set against HSE06's band edges", "program": "VASP 6.6.1 for the supercells' structures, with our DFT code for their energies, our DFT code for the band edges and the permittivity, and pydefect 0.10.1 for the correction", "known_error": "Twenty-four acceptors' levels were 0.26 eV from measured ones on average, and mostly too deep; formation energies were 0.5 eV off for Schottky and Frenkel pairs, nearly all in halides, and a like calculation of neutral oxygen vacancies was 0.8 eV off. All those tests but the oxygen vacancies' had VASP's energies for the supercells, and not our DFT code's. The cells weren't relaxed again in our DFT code, which would usually change the energies only slightly."}, "notes": ["Charges from +1 to −1 were calculated, in a supercell of 48 atoms whose images lie 10.7 Å apart. There, at one mean-value k-point, away from Γ, VASP relaxed ten defect structures with PBEsol, and then, with r²SCAN, the best at each charge that the defect held. A relaxation stops, often at its first step in the second functional, once it is predicted to gain under 4 meV more in the first or 8 meV in the second, and that gain is counted. One that runs out of steps may have up to 50 meV left. The size correction (after Kumagai and Oba) uses a static permittivity of 22 to 26 by axis.", "Only the nearest neighbours are listed, so longer bonds may be left out.", "The remaining notes are on the crystal's structure and ground state.", "The gap in r²SCAN is typically 20 to 30% too narrow, by our tests.", "With spin–orbit coupling a gap in r²SCAN is usually too narrow, so it needn't be nearer the real one than the gap without."], "caution": "Some of these results are doubtful; see the notes after them.", "structure": {"origin_choice": 2, "cell": {"a": 4.038, "c": 7.071}, "sites": [["Th", "2c", 0.25, 0.25, 0.1876], ["O", "2a", 0.75, 0.25, 0], ["Se", "2c", 0.25, 0.25, 0.6384]], "relaxed_in": "r²SCAN", "starting_structure": "a measured one from the Crystallography Open Database"}, "values": {"host_band_gap_eV": 1.61, "stable_charges": [0, -1], "transition_levels": [{"charges": "0/-1", "above_valence_band_eV": 0.01, "below_conduction_band_eV": 1.6, "kind": "shallow acceptor"}], "formation_energy_with_fermi_level_at_valence_band_top_eV": {"0": 0.97, "-1": 0.98}, "formation_energy_with_fermi_level_in_mid_gap_eV": 0.17, "growth_for_these_energies": {"favours_the_defect": "most", "chemical_potentials_from_elements_at_0_K_eV": {"N": -1.03, "O": -4.66}, "in_equilibrium_with": ["N₂ gas at 1000 K and 1 bar", "solid ThSe₂ (structure by analogy)", "solid Th₂N₂Se from the Materials Project"]}}, "ground_state": {"method": "r²SCAN", "program": "our DFT code", "energy_above_hull_meV_per_atom": 0, "magnetic_order": "none"}, "notes_on_the_results": {"notes": ["Aligned by the mean electrostatic potential, HSE06's valence-band top lies 0.28 eV below r²SCAN's, and its conduction-band bottom 0.09 eV above r²SCAN's, whose gap is 1.24 eV with the supercell's settings. These values leave out spin–orbit coupling, which narrows the ground state's gap by 0.20 eV. Unless it is said below, a deep level stays put while those edges move, so its depth changes by that edge's shift.", "The formation energies and levels are from single points in our DFT code with r²SCAN, at the same k-point, on the structures that VASP relaxed: the perfect cell's and the defect's at charges of +1 and −1. The elements' energies are our DFT code's too, as the chemical potentials are. The structures, the spins, the orbitals that decide which states count and the band masses are VASP's. So are r²SCAN's own gap and band edges above.", "The level (0/−1) is shallow: no deeper state of its hole was found by a search that began in PBEsol, and a hydrogen-like model with a calculated band mass of 0.5 free-electron masses binds it by roughly 0.011 eV.", "At a charge of −1, it has 4 Th at 2.36 Å and 4 O at 2.89 Å, where O had 4 Th at 2.42 Å and 4 O at 2.86 Å.", "Much of the conduction-band bottom lies on Th, whose 5f levels r²SCAN misplaces, so the defect's levels are less sure than usual.", "With the Fermi level at the valence-band top, the formation energy is 3.40 eV at a charge of +1. By these runs that charge is never stable, and in a larger cell the defect may not keep it.", "N₂ and O₂ are taken as no richer than at 1000 K and 1 bar, and all else is at 0 K. With the Fermi level less than 0.63 eV below the conduction-band bottom its energy is below zero, so it would form until it had pushed the Fermi level back."]}, "run_times": {"this_property": ["Our DFT code, r²SCAN single point (6 atoms, 72 k-points): 6 s on 4 vCPUs (AMD EPYC).", "Our DFT code, HSE06 single point (6 atoms, 128 k-points): 35 s on 16 vCPUs (AMD EPYC).", "Our DFT code, r²SCAN single point with band energies (6 atoms, 144 k-points, bands at 4 k-points): 7 s on 4 vCPUs (AMD EPYC).", "Our DFT code, r²SCAN DFPT Γ-point phonons, permittivity and Born charges with their ground state (6 atoms, 192 k-points, further k-points of its own for the field's response): 34 s on 16 vCPUs (AMD EPYC).", "pydefect, finite-size charge corrections, 10 runs: 2 to 3 s each on 4 vCPUs (AMD EPYC), summing to 24 s.", "Our DFT code, r²SCAN single point, 3 runs (48 atoms, 1 k-point): from 51 s (charged cell) to 55 s on 4 vCPUs (Intel Xeon), summing to 2.6 min.", "Its runs, timed or not, include those on the perfect crystal, and any on an element, but not those behind its hull of competing phases."]}}